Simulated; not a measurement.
{"series": "Loss of L from TiF4L as a neutral molecule, in the gas", "what_changes": "the ligand L", "about": "These values are gathered from the members' own records, and the series may have further members that aren't given here. A pair of members is compared in the methods that have both. The methods disagree on it if two put it in opposite orders, each by more than any stated margin, and it's otherwise too close to tell if one is within that margin. Signs are counted likewise. A percentage is null where the mean size is within the margin. Agreement between methods doesn't show that they're right.", "quantities": [{"quantity": "the reaction's enthalpy at 298 K, in kJ/mol", "methods_and_checks": ["Single points, in Gaussian bases, on PBE0-D3(BJ) structures, with shared vibrational and spin–orbit terms. CCSD(T) is in a triple-zeta basis, with MP2's correction to quadruple zeta. A member may never have been made. The check that follows covers only the members that are marked as within it. On 25 measured binding enthalpies of neutral ligands (mostly CO on transition metals, and amines and ethers on group 13), ωB97M-V is off by a mean of 13 kJ/mol (12%), and misses the marks that were set beforehand."], "members": [{"member": "TiF4(C2H4) (L = C2H4, ethylene)", "note": "In the lowest form found, C2H4 is only loosely held, over 1.3 times the sum of the covalent radii from the centre.", "ωB97M-V": 13.8, "PBE0-D3(BJ)": 13.1, "r²SCAN-D4": 15.1, "ωB97M(2)": 13.3, "CCSD(T)": 15.0}, {"member": "TiF4(CO) (L = CO, carbonyl)", "ωB97M-V": 11.0, "PBE0-D3(BJ)": 11.8, "r²SCAN-D4": 12.8, "ωB97M(2)": 12.3, "CCSD(T)": 12.4}, {"member": "TiF4(PH3) (L = PH3, phosphine)", "ωB97M-V": 17.3, "PBE0-D3(BJ)": 21.0, "r²SCAN-D4": 20.7, "ωB97M(2)": 19.8, "CCSD(T)": 20.9}, {"member": "TiF4(PMe3) (L = PMe3, trimethylphosphine)", "ωB97M-V": 59.4, "PBE0-D3(BJ)": 67.2, "r²SCAN-D4": 65.5, "ωB97M(2)": 62.2, "CCSD(T)": 65.6}, {"member": "TiF4(AsH3) (L = AsH3, arsine)", "ωB97M-V": 10.9, "PBE0-D3(BJ)": 12.5, "r²SCAN-D4": 11.8, "ωB97M(2)": 12.9, "CCSD(T)": 12.8}, {"member": "TiF4(NH3) (L = NH3, ammine)", "ωB97M-V": 73.1, "PBE0-D3(BJ)": 72.0, "r²SCAN-D4": 74.8, "ωB97M(2)": 74.0, "CCSD(T)": 79.0}, {"member": "TiF4(NH2Me) (L = NH2Me, methylamine)", "ωB97M-V": 85.9, "PBE0-D3(BJ)": 83.9, "r²SCAN-D4": 87.7, "ωB97M(2)": 87.9, "CCSD(T)": 94.4}, {"member": "TiF4(NHMe2) (L = NHMe2, dimethylamine)", "ωB97M-V": 91.6, "PBE0-D3(BJ)": 87.6, "r²SCAN-D4": 92.4, "ωB97M(2)": 94.7, "CCSD(T)": 102.7}, {"member": "TiF4(NMe3) (L = NMe3, trimethylamine)", "ωB97M-V": 92.3, "PBE0-D3(BJ)": 85.8, "r²SCAN-D4": 91.7, "ωB97M(2)": 96.4, "CCSD(T)": 105.9}, {"member": "TiF4(py) (L = py, pyridine)", "ωB97M-V": 81.1, "PBE0-D3(BJ)": 78.7, "r²SCAN-D4": 82.3, "ωB97M(2)": 84.0, "CCSD(T)": 89.9}, {"member": "TiF4(NCMe) (L = NCMe, acetonitrile)", "ωB97M-V": 47.5, "PBE0-D3(BJ)": 46.0, "r²SCAN-D4": 49.2, "ωB97M(2)": 48.9, "CCSD(T)": 52.6}, {"member": "TiF4(OH2) (L = OH2, aqua)", "ωB97M-V": 47.3, "PBE0-D3(BJ)": 43.4, "r²SCAN-D4": 49.4, "ωB97M(2)": 46.9, "CCSD(T)": 50.0}, {"member": "TiF4(OMe2) (L = OMe2, dimethyl ether)", "ωB97M-V": 61.5, "PBE0-D3(BJ)": 54.0, "r²SCAN-D4": 61.4, "ωB97M(2)": 63.7, "CCSD(T)": 71.0}, {"member": "TiF4(thf) (L = thf, tetrahydrofuran)", "ωB97M-V": 68.9, "PBE0-D3(BJ)": 62.0, "r²SCAN-D4": 68.4, "ωB97M(2)": 71.1, "CCSD(T)": 78.9}, {"member": "TiF4(SMe2) (L = SMe2, dimethyl sulfide)", "ωB97M-V": 49.5, "PBE0-D3(BJ)": 51.4, "r²SCAN-D4": 54.6, "ωB97M(2)": 51.8, "CCSD(T)": 54.4}], "agreement": {"margin": 4.0, "all methods": {"on_each_member's_sign": {"agree": 15, "disagree": 0}, "on_each_pair's_order": {"agree": 90, "disagree": 2, "too_close_to_tell": 13}}, "PBE0-D3(BJ) against ωB97M-V": {"on_each_member's_sign": {"agree": 15, "disagree": 0}, "on_each_pair's_order": {"agree": 92, "disagree": 1, "too_close_to_tell": 12}, "mean_difference": -1.38, "mean_absolute_difference_as_percent_of_the_mean_size": 6.4, "mean_absolute_difference_in_changes_between_members_as_percent_of_their_mean_size": 14.1}, "r²SCAN-D4 against ωB97M-V": {"on_each_member's_sign": {"agree": 15, "disagree": 0}, "on_each_pair's_order": {"agree": 94, "disagree": 0, "too_close_to_tell": 11}, "mean_difference": 1.78, "mean_absolute_difference_as_percent_of_the_mean_size": 3.6, "mean_absolute_difference_in_changes_between_members_as_percent_of_their_mean_size": 6.0}, "ωB97M(2) against ωB97M-V": {"on_each_member's_sign": {"agree": 15, "disagree": 0}, "on_each_pair's_order": {"agree": 94, "disagree": 0, "too_close_to_tell": 11}, "mean_difference": 1.92, "mean_absolute_difference_as_percent_of_the_mean_size": 3.8, "mean_absolute_difference_in_changes_between_members_as_percent_of_their_mean_size": 4.1}, "CCSD(T) against ωB97M-V": {"on_each_member's_sign": {"agree": 15, "disagree": 0}, "on_each_pair's_order": {"agree": 95, "disagree": 0, "too_close_to_tell": 10}, "mean_difference": 6.29, "mean_absolute_difference_as_percent_of_the_mean_size": 11.6, "mean_absolute_difference_in_changes_between_members_as_percent_of_their_mean_size": 13.1}}}, {"quantity": "the length of the bond that breaks, in Å", "methods_and_checks": ["Relaxed in PBE0-D3(BJ), in the DFT code. On 33 measured gas-phase bond lengths, PBE0-D3(BJ) is off by a mean of 0.009 Å (0.5%), and passes the marks that were set beforehand."], "members": [{"member": "TiF4(CO) (L = CO, carbonyl)", "PBE0-D3(BJ)": 2.732}, {"member": "TiF4(PH3) (L = PH3, phosphine)", "PBE0-D3(BJ)": 2.892}, {"member": "TiF4(PMe3) (L = PMe3, trimethylphosphine)", "PBE0-D3(BJ)": 2.698}, {"member": "TiF4(AsH3) (L = AsH3, arsine)", "PBE0-D3(BJ)": 3.098}, {"member": "TiF4(NH3) (L = NH3, ammine)", "PBE0-D3(BJ)": 2.3}, {"member": "TiF4(NH2Me) (L = NH2Me, methylamine)", "PBE0-D3(BJ)": 2.284}, {"member": "TiF4(NHMe2) (L = NHMe2, dimethylamine)", "PBE0-D3(BJ)": 2.294}, {"member": "TiF4(NMe3) (L = NMe3, trimethylamine)", "PBE0-D3(BJ)": 2.322}, {"member": "TiF4(py) (L = py, pyridine)", "PBE0-D3(BJ)": 2.305}, {"member": "TiF4(NCMe) (L = NCMe, acetonitrile)", "PBE0-D3(BJ)": 2.329}, {"member": "TiF4(OH2) (L = OH2, aqua)", "PBE0-D3(BJ)": 2.295}, {"member": "TiF4(OMe2) (L = OMe2, dimethyl ether)", "PBE0-D3(BJ)": 2.263}, {"member": "TiF4(thf) (L = thf, tetrahydrofuran)", "PBE0-D3(BJ)": 2.222}, {"member": "TiF4(SMe2) (L = SMe2, dimethyl sulfide)", "PBE0-D3(BJ)": 2.72}]}]}